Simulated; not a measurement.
{"formula": "RbCm2F8", "space_group": "C2/m", "property": "relaxed structure and formation energy", "method": {"name": "r²SCAN", "program": "dft", "known_error": "On compounds of Pa to Cm in our tests, with or without rVV10, it missed over 50 measured formation enthalpies by 0.07 to 0.08 eV per atom and 147 volumes by 2.2% on average."}, "notes": ["DFT took every step of the relaxation. No distortion of lower symmetry was looked for, except any that an order of spins or orbitals brings, so the crystal may be unstable against one.", "The values with spin–orbit coupling rest on a further run, with no atom moved and the spins started along c. All the others leave it out. With Pa to Cm we haven't tested the coupling's effect on the formation energy against measurement, and it can differ much between functionals and between programs.", "The hull is built from a list of measured and predicted phases of these elements, in the same method. Most of those were relaxed by a learned potential and then loosely by DFT, which in a few left the potential's cell as it was.", "In our tests the cohesive energies of Th to Cm missed by up to 1 eV per atom.", "The density takes Cm's mass number as 247.", "The states at the Fermi level are averaged over about 0.1 eV.", "A label such as F1 counts that element's sites, in the structure's order.", "The formation energy is relative to bcc Rb, antiferromagnetic distorted double hcp Cm and F₂ molecules.", "Our list of phases has no other structure of this formula, so none was compared.", "Nearly all the compounds of Cm from which the hull is built are copies of like elements' compounds, so a missing competing phase is likelier than usual.", "A partly filled 5f shell has several states in r²SCAN, and a calculation can end in one that is up to 0.1 eV per atom above the lowest, with another gap and another ranking of the magnetic orders.", "The moments on curium are the spins alone, without the orbital moment, which opposes the spin and is usually as large or larger. The real moments on curium, and their order, may be quite different, or they may vanish.", "Curium has no stable isotope, so this crystal is radioactive.", "r²SCAN can choose the wrong magnetic order in a metal."], "caution": "Some of these results are doubtful; see the notes after them.", "structure": {"cell": {"a": 7.103, "b": 10.918, "c": 4.415, "beta": 97.98}, "sites": [["Rb", "2a", 0, 0, 0], ["Cm", "4h", 0, 0.3245, 0.5], ["F", "4g", 0, 0.2702, 0], ["F", "4i", 0.3982, 0, 0.2395], ["F", "8j", 0.1893, 0.1472, 0.5656]], "relaxed_in": "r²SCAN", "before_relaxation": {"source": "a guess, made by putting other elements into another crystal's structure, with its cell estimated from like compounds, by learned potentials and a fit to DFT's volumes", "space_group": "C2/m", "cell": {"a": 7.036, "b": 10.989, "c": 4.413, "beta": 97.14}, "sites": [["Rb", "2a", 0, 0, 0], ["Cm", "4h", 0, 0.3251, 0.5], ["F", "4g", 0, 0.2727, 0], ["F", "4i", 0.3951, 0, 0.2445], ["F", "8j", 0.1874, 0.148, 0.574]]}}, "values": {"formation_energy_eV_per_atom": -3.746, "energy_above_hull_meV_per_atom": 0, "cohesive_energy_eV_per_atom": 5.14, "band_gap_eV": 0.0, "states_at_fermi_level_per_eV_per_atom": 0.62, "unenhanced_sommerfeld_coefficient_mJ_per_K2_per_mol_of_atoms": 1.46, "density_g_per_cm3": 7.17, "volume_Å3_per_atom": 15.41, "magnetic_order": "ferromagnetic", "kind_of_order_is_decided_in_this_method": false, "net_moment_μB_per_formula_unit": 13.0, "formation_energy_with_spin_orbit_eV_per_atom": -3.771, "band_gap_with_spin_orbit_eV": 0.0, "states_at_fermi_level_with_spin_orbit_per_eV_per_atom": 0.71, "dimensions_of_bonding": 3, "is_polar": false, "nearest_neighbours_Å": {"Cm–F": 2.29, "Rb–F": 2.88}, "neighbours": {"Rb": "12 F at 2.88 to 3.11 Å [RbF₁₂ cuboctahedron]", "Cm": "8 F (4 at 2.29, 2 at 2.30 and 2 at 2.35 Å)", "F1": "2 Cm at 2.29 Å (150° apart) and 1 Rb at 2.95 Å", "F2": "2 Cm at 2.30 Å (113° apart) and 1 Rb at 2.88 Å", "F3": "2 Cm at 2.29 and 2.35 Å (115° apart) and 2 Rb at 2.96 and 3.11 Å"}, "shortest_distances_of_other_pairs_Å": {"Cm–Cm": 3.83}, "lowest_mixture_of_other_formulas": [{"formula": "CmF3", "space_group": "Pnma", "share_of_atoms": 0.364, "formation_energy_eV_per_atom": -4.27, "structure_is_by_analogy": true}, {"formula": "Rb2CmF6", "space_group": "C2/c", "share_of_atoms": 0.327, "formation_energy_eV_per_atom": -3.341, "structure_is_by_analogy": true}, {"formula": "RbCm3F13", "space_group": "Pmc2_1", "share_of_atoms": 0.309, "formation_energy_eV_per_atom": -3.449, "structure_is_by_analogy": true}], "energy_above_that_mixture_meV_per_atom": -34}, "notes_on_the_results": {"notes": ["Through its 8 F, Cm shares edges with 3 Cm, and corners with 2 Cm. That count leaves out Rb.", "The relaxed crystal is itself among the listed phases, one built by analogy with a form of RbPu₂F₈.", "The magnetic order is undecided, since the lowest states are too close to rank with confidence.", "Its Fermi level lies about 0.2 eV below a gap of about 3.7 eV, with 1 hole between them for every 11 atoms. r²SCAN puts the filled 5f levels of curium too high and the empty ones too low, which can close a gap, and then makes its magnetic order unreliable. Such salts are usually insulators, so the real crystal may well have a gap."]}, "run_times": {"relaxation_and_ground_state": ["r²SCAN single point (11 atoms, 75 k-points, spin-polarised): 52 s on 4 vCPUs (Intel Xeon).", "r²SCAN single point, 21 runs (spin-polarised): from 8 s (11 atoms, 175 k-points, light settings) to 4.4 min (44 atoms, 144 k-points) on 16 vCPUs, summing to 18 min.", "r²SCAN relaxation, 2 runs (spin-polarised): 2.5 min (11 atoms, 240 k-points, 7 steps) and 5.5 min (44 atoms, 75 k-points, 5 steps) on 16 vCPUs (Intel Xeon).", "r²SCAN single point with band energies, 2 runs (11 atoms, 576 k-points, spin-polarised): 1.7 min (bands at 33 k-points) and 2.1 min (bands at 394 k-points) on 16 vCPUs (Intel Xeon).", "r²SCAN single point with density of states (11 atoms, 128 k-points, 1,024-point k-mesh for the density of states, spin-polarised): 42 s on 16 vCPUs (Intel Xeon).", "r²SCAN+SOC single point with density of states (11 atoms, 128 k-points, 1,024-point k-mesh for the density of states): 1.8 min on 16 vCPUs (AMD EPYC).", "Together these used 8.7 vCPU-hours."]}}